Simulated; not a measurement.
{"formula": "Nb2O5", "space_group": "P1", "property": "band gap under pressure", "method": {"name": "r²SCAN, from cells of slightly less and more volume with the shape and atoms relaxed, at 0 K", "program": "dft", "known_error": "In our tests of r²SCAN on nine mostly stiff crystals without moments, the gap's dE/d ln V was on average 1.0 eV from the measured one and its dE/dP 7 meV per GPa, though a soft crystal's error per GPa can be many times that."}, "notes": ["The remaining notes are on the crystal's structure and ground state.", "The gap in r²SCAN is typically 20 to 30% too narrow, by our tests."], "caution": "Some of these results are doubtful; see the notes after them.", "structure": {"cell": {"a": 3.809, "b": 14.487, "c": 15.202, "alpha": 104.89, "beta": 97.24, "gamma": 97.51}, "sites": [["Nb", "1a", 0, 0, 0], ["Nb", "1a", 0.008, 0.8072, 0.262], ["Nb", "1a", 0.0754, 0.6235, 0.5349], ["Nb", "1a", 0.1689, 0.0757, 0.2613], ["Nb", "1a", 0.2097, 0.8895, 0.5351], ["Nb", "1a", 0.3432, 0.1587, 0.5313], ["Nb", "1a", 0.423, 0.1159, 0.7341], ["Nb", "1a", 0.5553, 0.3851, 0.7303], ["Nb", "1a", 0.6019, 0.1988, 0.0042], ["Nb", "1a", 0.688, 0.651, 0.7304], ["Nb", "1a", 0.7101, 0.4674, 0.0036], ["Nb", "1a", 0.768, 0.2745, 0.2655], ["Nb", "1a", 0.8255, 0.9214, 0.733], ["Nb", "1a", 0.8357, 0.7285, -0.0005], ["Nb", "1a", 0.928, 0.5461, 0.266], ["Nb", "1a", 0.9405, 0.3532, 0.5325], ["O", "1a", 0.0117, 0.481, 0.5476], ["O", "1a", 0.0267, 0.3696, 0.6881], ["O", "1a", 0.0755, 0.1592, 0.9925], ["O", "1a", 0.0913, 0.0523, 0.1314], ["O", "1a", 0.1092, 0.9524, 0.2643], ["O", "1a", 0.1387, 0.871, 0.4155], ["O", "1a", 0.1511, 0.7612, 0.5462], ["O", "1a", 0.1703, 0.6519, 0.6942], ["O", "1a", 0.2131, 0.4517, 0.9858], ["O", "1a", 0.2555, 0.2392, 0.2746], ["O", "1a", 0.2619, 0.1178, 0.4089], ["O", "1a", 0.3082, 0.0476, 0.5731], ["O", "1a", 0.3274, 0.9517, 0.7067], ["O", "1a", 0.3563, 0.7397, 0.9881], ["O", "1a", 0.4061, 0.5345, 0.2771], ["O", "1a", 0.4386, 0.3228, 0.5587], ["O", "1a", 0.4579, 0.227, 0.6925], ["O", "1a", 0.5049, 0.1567, 0.8565], ["O", "1a", 0.5127, 0.0353, 0.9908], ["O", "1a", 0.5456, 0.8228, 0.2799], ["O", "1a", 0.5936, 0.6226, 0.571], ["O", "1a", 0.614, 0.5133, 0.7192], ["O", "1a", 0.6228, 0.4037, 0.85], ["O", "1a", 0.6622, 0.3221, 1.0011], ["O", "1a", 0.677, 0.2222, 0.134], ["O", "1a", 0.6936, 0.1153, 0.273], ["O", "1a", 0.7388, 0.905, 0.5773], ["O", "1a", 0.7534, 0.7935, 0.7177], ["O", "1a", 0.7692, 0.695, 0.8523], ["O", "1a", 0.7851, 0.5934, 0.9846], ["O", "1a", 0.8139, 0.5069, 0.1333], ["O", "1a", 0.8325, 0.3995, 0.2702], ["O", "1a", 0.8555, 0.3051, 0.4093], ["O", "1a", 0.869, 0.1975, 0.5442], ["O", "1a", 0.8972, 0.0771, 0.7213], ["O", "1a", 0.9118, 0.9694, 0.8561], ["O", "1a", 0.9329, 0.8749, 0.9952], ["O", "1a", 0.9397, 0.7677, 0.1322], ["O", "1a", 0.9814, 0.6812, 0.2809], ["O", "1a", 0.9927, 0.5796, 0.4129]], "relaxed_in": "r²SCAN", "starting_structure": "a calculated one from the Materials Project"}, "values": {"gap_slope_with_pressure_meV_per_GPa": null, "gap_slope_with_log_volume_eV": null, "least_direct_gap_slope_with_log_volume_eV": null, "hydrostatic_bulk_modulus_GPa": null}, "ground_state": {"method": "r²SCAN", "program": "dft", "energy_above_hull_meV_per_atom": 0, "band_gap_eV": 2.15, "magnetic_order": "none"}, "notes_on_the_results": {"notes": ["Under pressure the structure rearranges, with atoms moving by up to 0.12 Å, so the numbers that follow may be far off, and don't count as results. With 2% less and more volume (steps of 0.02 in ln V), and the shape and atoms relaxed, the pressure changes by +3.03 and −3.11 GPa, which is a bulk modulus of 154 GPa. Each 1% of volume changes a by 0.32%, b by 0.32% and c by 0.34%, and the angles too. The r²SCAN gap changes by −28 meV when squeezed and by +63 meV when stretched. Those make no single slope. The squeezed side alone gives a dE/d ln V of 1.39 eV and the stretched side 3.17, and neither counts as a result. The least direct gap changes by +46 meV when squeezed and by +2 meV when stretched. Those make no single slope. The squeezed side alone gives a dE/d ln V of −2.31 eV and the stretched side 0.09, and neither counts as a result."]}, "run_times": {"this_property": ["r²SCAN relaxation in a fixed cell, 9 runs (56 atoms, 56 k-points): from 71 s (1 step) to 4.6 min (8 steps) on 16 vCPUs (AMD EPYC), summing to 29 min.", "r²SCAN single point with band energies, 3 runs (56 atoms, 16 k-points, bands at 27 k-points): 32 to 40 s each on 16 vCPUs (AMD EPYC), summing to 1.8 min.", "Together these used 8.1 vCPU-hours."]}}